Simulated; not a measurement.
{"formula": "PdAsS", "space_group": "P2_13", "property": "electron–phonon coupling and superconductivity", "method": {"name": "An attempt at harmonic phonons and their coupling to the electrons by linear response in r²SCAN, without spin–orbit coupling, and then at the isotropic Eliashberg equations, with an assumed μ* of 0.13, the conventional value (arXiv:cond-mat/9604124), which we take at the phonons' root mean square energy", "program": "dft"}, "notes": ["The DFT code relaxed the crystal again in r²SCAN, where its volume is the same. Linear response gave its harmonic phonons and their coupling to the electrons, on a mesh that stands for a supercell 12 Å wide. The electrons' smearing of 0.4 eV, with which the phonons were calculated, can hide a weak charge-density wave. For the sums over the Fermi surface, the phonons and their coupling were interpolated onto a much denser mesh."], "caution": "Some of these results are doubtful; see the notes after them.", "structure": {"cell": {"a": 5.992}, "sites": [["Pd", "4a", 0.249, 0.249, 0.249], ["As", "4a", 0.6382, 0.6382, 0.6382], ["S", "4a", 0.8563, 0.8563, 0.8563]], "relaxed_in": "r²SCAN", "starting_structure": "a measured one from the Crystallography Open Database"}, "values": {"electron_phonon_coupling_lambda": null, "superconducting_temperature_K": null}, "ground_state": {"method": "r²SCAN", "program": "dft", "energy_above_hull_meV_per_atom": 0, "magnetic_order": "none"}, "notes_on_the_results": {"notes": ["No value is given. Its Fermi surface has features that are too fine for the mesh. There were 3 runs, in which the phonons' mesh, the k-points and the Fermi surface's mesh stood for supercells of the following widths. At 12, 36 and 84 Å, the Fermi surface wasn't well resolved, and λ was 0.52. At 12, 36 and 120 Å, the same happened. At 12, 36 and 156 Å, the Fermi surface wasn't well resolved, and λ was 0.53. No larger mesh was tried, by our limits on a calculation's memory and time.", "The run's numbers follow all the same. They may be far off.", "Coupling: λ = 0.53, with 0.60 states per eV per atom at r²SCAN's Fermi level. The density of states is averaged over much less than 0.1 eV, and a mean over that range differs from it. The phonons that couple have a logarithmic mean of 21.4 meV and a root mean square of 26.4 meV, so λ⟨ω²⟩ = 366 meV². That product goes inversely as the mass of the atoms that move, so it weighs light atoms most, and compares the strength of scattering only between crystals of like masses. The highest phonon is 42.2 meV.", "Phonons under 24.3 meV give half of λ. By wavevector, the 44% of the zone that couples most strongly gives half. The three lowest of the 36 branches give 13%. By the atoms that move, Pd gives 0.16, As gives 0.16 and S gives 0.20.", "Transition: the isotropic Eliashberg equations give 2.0 K with an assumed repulsion of μ* = 0.13 at the phonons' root mean square energy, 3.3 K with 0.10 and 1.1 K with 0.16. McMillan's formula gives 2.3 K, and Allen and Dynes's 2.4 K.", "The anisotropic equations, which let the gap vary over the Fermi surface as it can in a clean crystal, and follow the density of states away from the Fermi level, give 1.9 K. At a quarter of that temperature, the middle 90% of the states at the Fermi level have gaps of 0.24 to 0.33 meV, a spread of 31% of their mean.", "The coupling makes the electrons 1 + λ = 1.53 times as heavy, and with that their heat capacity over the temperature is γ = 6.50 mJ/(mol K²) per formula unit. The bands alone give a plasma energy of E = 3.0 eV and a Fermi speed of v = 0.32 × 10⁶ m/s, in the mean over directions. Without defects, the London penetration depth is then ħc√(1 + λ)/E = 82 nm. Mitrović's fit gives a superconducting gap of Δ = 0.308 meV for the isotropic transition, and so a coherence length of ħv/(πΔ(1 + λ)) = 141 nm.", "With an eighth of the points on the mesh for the Fermi surface, λ comes out 13% lower, and the transition 1.1 K lower. The density of states on the mesh for the Fermi surface is 12% above the converged one, so λ is probably about as much too high. The figure that is given for the states at the Fermi level is the converged one, and not the mesh's. These numbers are from the run at 12, 36 and 156 Å.", "The Fermi level lies on a narrow peak, where the density of states is 37% above its mean over about 0.2 eV either way. The smeared phonons don't feel that peak, and scattering would wash it out, so λ may be too high. Spin fluctuations are left out, and if they are strong here they would lower the transition, or remove it."], "on_the_method": {"known_error": "In our tests on 39 superconductors it gave 0.3 to 5.5 times the measured transition temperature, and typically 1.3 times, on 20 its λ was typically 1.5 times the value inferred from experiment, and a few metals that hardly superconduct, or don't, got transitions of up to 12 K. Those runs had passed the checks that this one failed."}}, "run_times": {"this_property": ["r²SCAN single point, 2 runs (12 atoms): 14 s (54 k-points) and 25 s (432 k-points) on 4 vCPUs (AMD EPYC).", "r²SCAN relaxation (12 atoms, 250 k-points, 2 steps): 10 s on 16 vCPUs (AMD EPYC).", "r²SCAN DFPT electron–phonon coupling with its ground state, Boltzmann resistivity and Eliashberg equations, 3 runs (12 atoms, 6×6×6 k-mesh, 2×2×2 q-mesh): from 70 min (14×14×14 fine k- and q-mesh) to 85 min (26×26×26 fine k- and q-mesh) on 60 vCPUs (Intel Xeon), summing to 3.8 h.", "Together these used 225 vCPU-hours.", "Of these, the runs added for the Boltzmann equation for a metal (methods run: r²SCAN, r²SCAN DFPT) used 141 vCPU-hours.", "Of these, the runs added for Eliashberg theory (methods run: r²SCAN DFPT) used 85 vCPU-hours.", "A calculation may also rest on runs that weren't added for it."]}}